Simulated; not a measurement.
{"formula": "Rb2Li14Pb3O14", "space_group": "Immm", "property": "band gap under pressure", "method": {"name": "r²SCAN, from cells of slightly less and more volume with the shape and atoms relaxed, at 0 K", "program": "dft", "known_error": "In our tests of r²SCAN on nine mostly stiff crystals without moments, the gap's dE/d ln V was on average 1.0 eV from the measured one and its dE/dP 7 meV per GPa, though a soft crystal's error per GPa can be many times that."}, "notes": ["The slopes leave out spin–orbit coupling, which can change them.", "The remaining notes are on the crystal's structure and ground state.", "The gap in r²SCAN is typically 20 to 30% too narrow, by our tests."], "values": {"gap_slope_with_pressure_meV_per_GPa": 61.6, "gap_slope_with_log_volume_eV": -4.87, "least_direct_gap_slope_with_log_volume_eV": -4.72, "hydrostatic_bulk_modulus_GPa": 79.0}, "structure": {"cell": {"a": 7.27, "b": 7.958, "c": 12.837}, "sites": [["Rb", "4e", 0.2671, 0, 0], ["Li", "4g", 0, 0.3421, 0], ["Li", "8l", 0, 0.3547, 0.2688], ["Li", "16o", 0.2273, 0.344, 0.1345], ["Pb", "2c", 0.5, 0.5, 0], ["Pb", "4i", 0, 0, 0.228], ["O", "4f", 0.2048, 0.5, 0], ["O", "8l", 0, 0.187, 0.3728], ["O", "8l", 0, 0.2184, 0.1289], ["O", "8m", 0.2915, 0, 0.2497]], "relaxed_in": "r²SCAN", "starting_structure": "a calculated one from the Materials Project"}, "ground_state": {"method": "r²SCAN", "program": "dft", "energy_above_hull_meV_per_atom": 0, "band_gap_eV": 2.55, "band_gap_with_spin_orbit_eV": 2.57, "magnetic_order": "none"}, "notes_on_the_results": {"notes": ["With 2% less and more volume (steps of 0.02 in ln V), and the shape and atoms relaxed, the pressure changes by +1.65 and −1.51 GPa, which is a bulk modulus of 79.0 GPa. Each 1% of volume changes a by 0.21%, b by 0.43% and c by 0.36%.", "The r²SCAN gap changes by +98 meV when squeezed and by −97 meV when stretched, so dE/d ln V is −4.87 eV and dE/dP is 61.6 meV per GPa.", "The least direct gap changes by +95 meV when squeezed and by −94 meV when stretched, so its dE/d ln V is −4.72 eV and its dE/dP is 59.7 meV per GPa."]}, "run_times": {"this_property": ["r²SCAN relaxation in a fixed cell, 6 runs (33 atoms, 5×5×5 k-mesh): from 12 s (3 steps) to 25 s (5 steps) on 16 vCPUs (AMD EPYC), summing to 2.0 min.", "r²SCAN single point with band energies, 3 runs (33 atoms, 32 k-points): from 9 s (bands at 25 k-points) to 13 s (bands at 38 k-points) on 16 vCPUs (AMD EPYC), summing to 33 s.", "Together these used 41 vCPU-minutes."]}}